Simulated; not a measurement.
{"formula": "K3PtH5", "space_group": "P4/mbm", "property": "dielectric response", "method": {"name": "r²SCAN perturbation theory, at 0 K", "program": "dft", "known_error": "In our tests against measurements, in r²SCAN, electronic permittivities under 5, in transition metals' compounds, were typically 10% off (4 crystals), and static ones under 20 were 4% off (85, mostly measured at room temperature)."}, "notes": ["The indices and the reflectance, at normal incidence, hold well below the gap and above the vibrations, and the polarisability is by Clausius and Mossotti's relation. A single permittivity is a mean over directions, and the single index and the reflectance follow from the mean electronic permittivity. The principal indices are listed lowest first, and the birefringence is their spread.", "Tensors have x along a and y in the plane of a and b, and a Born tensor is that of the atom at its site's listed position, with a row for each direction of the field. An element's sites are numbered in the structure's order.", "The listed frequencies are harmonic, at Γ and transverse, with each degenerate set given once. Stability away from Γ wasn't calculated.", "The values leave out spin–orbit coupling.", "The remaining notes are on the crystal's structure and ground state.", "The gap in r²SCAN is typically 20 to 30% too narrow, by our tests."], "structure": {"cell": {"a": 7.356, "c": 5.719}, "sites": [["K", "2a", 0, 0, 0], ["K", "4h", 0.1833, 0.6833, 0.5], ["Pt", "2d", 0, 0.5, 0], ["H", "2b", 0, 0, 0.5], ["H", "8k", 0.3869, 0.8869, 0.2011]], "relaxed_in": "r²SCAN", "starting_structure": "a calculated one from the Materials Project"}, "values": {"static_permittivity": 8.15, "electronic_permittivity": 3.01, "ionic_permittivity": 5.14, "refractive_index": 1.73, "principal_refractive_indices": [1.722, 1.722, 1.76], "birefringence": 0.038, "reflectance_below_the_gap": 0.072, "electronic_polarisability_Å3_per_formula_unit": 14.8, "static_permittivity_tensor": [[8.51, 0, 0], [0, 8.51, 0], [0, 0, 7.44]], "electronic_permittivity_tensor": [[2.96, 0, 0], [0, 2.96, 0], [0, 0, 3.1]], "born_charges_e": [{"site": "K1", "mean": 1.12, "tensor": [[1.23, 0, 0], [0, 1.23, 0], [0, 0, 0.88]]}, {"site": "K2", "mean": 1.06, "tensor": [[0.97, 0.16, 0], [0.16, 0.97, 0], [0, 0, 1.23]]}, {"site": "Pt", "mean": -0.72, "tensor": [[-1.01, -0.76, 0], [-0.76, -1.01, 0], [0, 0, -0.14]]}, {"site": "H1", "mean": -1.0, "tensor": [[-0.97, 0.08, 0], [-0.08, -0.97, 0], [0, 0, -1.06]]}, {"site": "H2", "mean": -0.38, "tensor": [[-0.3, -0.19, 0.41], [-0.19, -0.3, 0.41], [0.41, 0.41, -0.53]]}], "infrared_active_frequencies_cm-1": [57, 62, 71, 96, 107, 137, 140, 515, 694, 745, 813, 819, 821, 1707, 1733], "permittivity_that_each_adds": [0.13, 2.07, 0.41, 0.71, 0.33, 0.14, 0.22, 0.51, 0.42, 0.03, 0.01, 0.0, 0.0, 0.08, 0.08], "other_optical_frequencies_cm-1": [51, 87, 107, 107, 107, 117, 153, 160, 292, 306, 326, 350, 521, 787, 788, 788, 788, 819, 1709, 2114, 2119, 2121], "highest_polar_longitudinal_frequency_cm-1": 1779}, "ground_state": {"method": "r²SCAN", "program": "dft", "energy_above_hull_meV_per_atom": 4, "magnetic_order": "none"}, "notes_on_the_results": {"notes": ["Of the 5.14 that the ions add to the mean permittivity, 2.07 comes from the vibration at 62 cm⁻¹ (kinetic energy 78% K and 22% Pt), 0.71 from that at 96 cm⁻¹ (67% K and 33% Pt) and 0.51 from that at 515 cm⁻¹ (99% H). The lowest vibration that adds 0.1 or more is at 57 cm⁻¹ (84% Pt and 15% K), and adds 0.13. The polar vibrations' mean frequency, weighted by what each adds and taken over inverse squares, is 81 cm⁻¹.", "The lowest optical vibration's kinetic energy is 83% Pt and 15% K, and the highest one's 100% H.", "The structure's symmetry forbids piezoelectricity."]}, "run_times": {"this_property": ["r²SCAN DFPT Γ-point phonons, permittivity and Born charges with their ground state (18 atoms, 36 k-points, further k-points of its own for the field's response): 32 s on 16 vCPUs (Intel Xeon)."]}}